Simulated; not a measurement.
{"formula": "Ba3Sc2Sb4", "space_group": "C2/m", "property": "Mössbauer parameters", "of": {"nucleus": "121Sb"}, "method": {"name": "r²SCAN+rVV10", "program": "dft", "known_error": "In our tests its isomer shifts missed 16 measured ones by 0.5 mm/s on average, and its quadrupole couplings missed 83 measured ones of various elements, three of them Sb's, by 10% in the median."}, "notes": ["The parameters are for atoms at rest. Velocities are for the γ ray of 37.13 keV. The coupling is eQVzz, for the ground level's tabulated quadrupole moment Q of −543 mb (Stone, IAEA, INDC(NDS)-0833, 2021). A site's number counts its element's sites in the structure's order.", "The isomer shift is against InSb, from the density at the nucleus by a straight line that is fitted to the measured shifts of 16 sites. In our tests that line put InSb itself at +0.47 mm/s, and not at zero. How well it ranks similar crystals hasn't been tested.", "Spin–orbit coupling is left out, which can move the gradients at and beside Sb. In our tests it moved some heavy elements' by next to nothing, and Bi's in Bi₂Se₃ by over half."], "caution": "The crystal's structure or ground state is in some doubt; see the notes after the results.", "structure": {"cell": {"a": 18.062, "b": 4.738, "c": 8.402, "beta": 111.35}, "sites": [["Ba", "2a", 0, 0, 0], ["Ba", "4i", 0.1241, 0, 0.5438], ["Sc", "4i", 0.3262, 0, 0.017], ["Sb", "4i", 0.2174, 0, 0.2008], ["Sb", "4i", 0.4752, 0, 0.2705]], "relaxed_in": "r²SCAN+rVV10", "starting_structure": "a calculated one from the Alexandria database"}, "values": {"sites": {"Sb1": {"isomer_shift_mm_per_s": 1.21, "quadrupole_coupling_mm_per_s": -1.79, "Vzz_1e21_V_per_m2": 4.09, "asymmetry": 0.28, "Vzz_axis": "at 70° to its shortest bond (to Sc)"}, "Sb2": {"isomer_shift_mm_per_s": 0.8, "quadrupole_coupling_mm_per_s": -3.41, "Vzz_1e21_V_per_m2": 7.78, "asymmetry": 0.64, "Vzz_axis": "at 79° to its shortest bond (to Sc)"}}, "mean_isomer_shift_mm_per_s": 1.01}, "ground_state": {"method": "r²SCAN+rVV10", "program": "dft", "energy_above_hull_meV_per_atom": 74, "magnetic_order": "none"}, "notes_on_the_results": {"notes": ["By Löwdin's projections, Sb1's valence shell holds 1.60 s and 4.15 p electrons, of which the p orbital along the axis of Vzz holds 1.37 electrons, and the two across it 1.39 each on average; Sb2's valence shell holds 1.56 s and 3.95 p electrons, of which the p orbital along the axis of Vzz holds 1.26 electrons, and the two across it 1.35 each on average. These counts move charge from anions to cations, so they compare only between sites with like neighbours, and to about 0.03 electron. In our tests an imbalance of under 0.2 electron followed the gradient poorly. In a few test crystals an s electron was worth about −19 mm/s of shift, and a p electron +1.", "The remaining notes are on the crystal's structure and ground state.", "In r²SCAN+rVV10, a gap as narrow as this crystal's is often half the real one, or less."]}, "run_times": {"this_property": ["r²SCAN+rVV10 single point with electric field gradients (9 atoms, 135 k-points): 12 s on 16 vCPUs (AMD EPYC).", "r²SCAN+rVV10 single point (9 atoms, 135 k-points): 11 s on 16 vCPUs (AMD EPYC).", "Together these used 6.1 vCPU-minutes."]}}